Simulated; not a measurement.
{"formula": "RbBiSiS4", "space_group": "P2_1/c", "property": "Seebeck coefficient against doping and temperature", "of": {"carriers": "electrons"}, "method": {"name": "Boltzmann equation at a constant relaxation time, on r²SCAN's bands with spin–orbit coupling and without rVV10", "program": "The DFT code and BoltzTraP2 26.3.1", "known_error": "In our only tests with gaps over 1 eV in r²SCAN, on three oxides and TiCoSb, whose gaps reach 2.2 eV, it fell short of all 14 measured coefficients, typically by a third. Our checks add no k-points between the lines that a note describes, so a value can occasionally be off by several times what they show, above all where many bands cross near an edge, as in a supercell."}, "notes": ["Each mass is that of one parabolic band with as many electrons and the same conductivity or Seebeck coefficient.", "While one sign of carrier conducts, the coefficient depends on how the relaxation time changes with energy, and not on its length. The second set of values has scattering in proportion to the density of states, which in doped crystals missed measurements by more, nearly always falling short, and sometimes had the wrong sign.", "The highest power factor is sought among the dopings of 10¹⁷ to 10²¹ per cm³ that give the coefficient the carriers' own sign, and leave the Fermi level within 0.5 eV of the gap.", "Doping only moves the Fermi level in the static crystal's bands, which is crude at 10²¹ per cm³. Phonon drag and polarons are left out, and whether the crystal can be so doped or so heated isn't calculated.", "The remaining notes are on the crystal's structure and ground state.", "Without spin–orbit coupling, the gap in r²SCAN+rVV10 of a compound of Pb, Bi or Po can be far wider than the real one, as it is in PbTe and Bi₂Te₃.", "With spin–orbit coupling a gap in r²SCAN+rVV10 is usually too narrow, so it needn't be nearer the real one than the gap without."], "caution": "Some of these results are doubtful; see the notes after them.", "values": {"net_doping_per_cm3": [1e+18, 1e+19, 1e+20, 1e+21], "seebeck_coefficient_microvolt_per_K": {"300 K": [-553, -356, -167, -28], "600 K": [-626, -428, -232, -59], "900 K": [-665, -467, -270, -84]}, "seebeck_coefficient_with_scattering_by_density_of_states_microvolt_per_K": {"300 K": [-519, -323, -138, 14], "600 K": [-588, -390, -194, -14], "900 K": [-626, -427, -230, -41]}, "seebeck_coefficient_by_axis_microvolt_per_K": {"best conducting": {"300 K": [-548, -350, -161, -39], "600 K": [-617, -418, -222, -74], "900 K": [-652, -454, -284, -98]}, "second": {"300 K": [-568, -370, -178, -15], "600 K": [-640, -442, -246, -42], "900 K": [-680, -482, -256, -66]}, "third": {"300 K": [-459, -260, -73, 23], "600 K": [-529, -330, -134, 21], "900 K": [-576, -378, -181, -26]}}, "conductivity_over_relaxation_time_1e18_per_ohm_m_s": {"300 K": [0.017, 0.17, 1.7, 12], "600 K": [0.016, 0.16, 1.5, 11], "900 K": [0.013, 0.13, 1.3, 9.0]}, "conductivity_over_relaxation_time_by_axis_1e18_per_ohm_m_s": {"best conducting": {"300 K": [0.029, 0.29, 2.8, 19], "600 K": [0.024, 0.24, 2.3, 17], "900 K": [0.019, 0.19, 1.9, 15]}, "second": {"300 K": [0.021, 0.21, 2.2, 16], "600 K": [0.021, 0.21, 2.1, 14], "900 K": [0.019, 0.19, 1.9, 12]}, "third": {"300 K": [0.0017, 0.016, 0.093, 0.077], "600 K": [0.00071, 0.0069, 0.052, 0.088], "900 K": [0.00038, 0.0037, 0.031, 0.089]}}, "undoped_seebeck_coefficient_microvolt_per_K": {"900 K": -385}, "undoped_seebeck_coefficient_with_scattering_by_density_of_states_microvolt_per_K": {"900 K": -891}, "undoped_seebeck_coefficient_by_axis_microvolt_per_K": {"best conducting": {"900 K": -138}, "second": {"900 K": -868}, "third": {"900 K": 763}}, "undoped_conductivity_over_relaxation_time_1e18_per_ohm_m_s": {"900 K": 9.3e-05}, "undoped_conductivity_over_relaxation_time_by_axis_1e18_per_ohm_m_s": {"best conducting": {"900 K": 0.00016}, "second": {"900 K": 0.00011}, "third": {"900 K": 9.9e-06}}, "undoped_carriers_of_each_sign_per_cm3": {"900 K": 4900000000000000.0}, "fermi_level_above_the_conduction_band_bottom_eV": {"300 K": [-0.1, -0.04, 0.03, 0.21], "600 K": [-0.26, -0.14, -0.01, 0.2], "900 K": [-0.44, -0.26, -0.08, 0.17]}, "conductivity_mass_in_electron_masses": {"300 K": [1.6, 1.6, 1.7, 2.4], "600 K": [1.8, 1.8, 1.9, 2.7], "900 K": [2.2, 2.2, 2.2, 3.1]}, "seebeck_mass_in_electron_masses": {"300 K": [1.6, 1.6, 1.5, 0.92], "600 K": [1.4, 1.4, 1.4, 1.0], "900 K": [1.3, 1.3, 1.2, 0.97]}, "highest_power_factor_over_relaxation_time_1e10_W_per_m_K2_s": {"300 K": 4.8, "600 K": 9.0, "900 K": 11}, "doping_at_that_power_factor_per_cm3": {"300 K": 1e+20, "600 K": 2e+20, "900 K": 3e+20}, "seebeck_coefficient_at_that_power_factor_microvolt_per_K": {"300 K": -152, "600 K": -172, "900 K": -183}, "gap_of_these_bands_eV": 1.84}, "structure": {"cell": {"a": 6.47, "b": 6.731, "c": 17.745, "beta": 108.33}, "sites": [["Rb", "4e", 0.219, 0.2534, 0.4655], ["Bi", "4e", 0.2617, 0.2051, 0.2226], ["Si", "4e", 0.2971, 0.7304, 0.8412], ["S", "4e", 0.0944, 0.7555, 0.414], ["S", "4e", 0.0978, 0.685, 0.7205], ["S", "4e", 0.4775, 0.5065, 0.1351], ["S", "4e", 0.4914, 0.509, 0.3557]], "relaxed_in": "r²SCAN+rVV10", "starting_structure": "a measured one from the Crystallography Open Database"}, "ground_state": {"method": "r²SCAN+rVV10", "program": "dft", "energy_above_hull_meV_per_atom": 0, "magnetic_order": "none"}, "notes_on_the_results": {"notes": ["The bands have a gap of 1.84 eV, against a gap of 2.30 eV without spin–orbit coupling.", "The sums count the calculated bands' states within 1.2 eV of the band edges, with BoltzTraP2's limit on the Fermi function's argument (fd._FD_XMAX) set to 60. For the second set, our script finds the mean squared velocity at each energy in bins of 0.005 meV, on up to eight randomly shifted k-meshes.", "BoltzTraP2 interpolated the bands from 540 k-points that symmetry leaves distinct, and misses further points near the edges by about 3 meV. The crystal's lattice planes lie up to 16.8 Å apart, so each k-point near a band edge was put on a line of 16 across the zone, at right angles to those planes. As a check, the sums were repeated with lines of half as many, and with a Fourier series that is smoother from one line to the next, each time with other random shifts. That changes the given tables of Seebeck coefficients and conductivities by 3% or less, with a coefficient's size taken as at least 86 μV/K and at most 500.", "The undoped values hang on the gap, and the coefficient above all on the assumption that electrons and holes have the same relaxation time. At 900 K they hold only for a perfect crystal, since a real one's defects can outnumber so few carriers. At 300 and 600 K so few carriers cross the gap that they aren't given.", "The values without an axis are for grains of all orientations side by side. In so low a symmetry the axes are the conductivity's principal ones, which are found anew at each doping and temperature. It can conduct under 5% as well along the third as it does at best, so the coefficient there is of little use."]}, "run_times": {"this_property": ["r²SCAN single point (28 atoms, 18 k-points): 25 s on 4 vCPUs (AMD EPYC).", "r²SCAN single point (28 atoms, 60 k-points): 14 s on 16 vCPUs (AMD EPYC).", "r²SCAN single point with band energies, 3 runs (28 atoms, 18 k-points): from 12 s (bands at 15 k-points) to 27 s (bands at 58 k-points) on 16 vCPUs (AMD EPYC), summing to 53 s.", "r²SCAN+SOC single point with band energies, 3 runs (28 atoms, 18 k-points): from 19 s (bands at 21 k-points) to 3.8 min (bands at 142 k-points) on 16 vCPUs, summing to 4.8 min.", "r²SCAN+SOC single point with band energies, 3 runs (28 atoms, 18 k-points): from 3.1 min (bands at 136 k-points) to 5.0 min (bands at 137 k-points) on 16 vCPUs (Intel Xeon), summing to 12 min.", "BoltzTraP2, band interpolation and Boltzmann transport, 3 runs (28 atoms, 24 bands): from 12 s (276 irreducible k-points) to 43 s (540 irreducible k-points) on 4 vCPUs (Intel Xeon), summing to 90 s.", "Together these used 4.9 vCPU-hours."]}}